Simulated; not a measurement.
{"step": "BCl* + H* → HCl* + B*", "face": "Rh(211)", "about": "Part of a network of reactions for the thermal atomic layer deposition of Rh on itself. The slab was cut from the crystal at rev-vdW-DF2's lattice (a = 3.811 Å), and is 8.4 Å thick, with its lowest 50% of atoms held. It has (111) terraces three atoms wide, between (100) steps. In rev-vdW-DF2's tests of this slab with Cl, CO and an adatom, a finer k-mesh than the energies' moved an energy of adsorption by up to 0.02 eV (1.3%), a wider cell (where the site was the same) by 0.006 eV (0.4%), and more held layers by 0.03 eV (1.7%), where the percentages are of those energies' mean size. The clean slab has no moment in rev-vdW-DF2, but r²SCAN+rVV10 has a magnetic state that is 2 meV an atom lower, which isn't used.", "method": "Plane-wave PAW DFT in our DFT code. rev-vdW-DF2 made the structures and vibrations, from starts that learned potentials proposed, and r²SCAN+rVV10, optB88-vdW and RPBE are single points on those structures. optB88-vdW is close kin to rev-vdW-DF2, so their agreement shows little, and RPBE has no dispersion, so it binds large fragments too weakly. A star marks what is adsorbed. Each fragment is alone in its cell on a clean face, where a film that grows is crowded and rough. Energies are electronic, with no zero-point energy unless they say so. The slab is Rh72, with its lowest 36 atoms held, in a cell of 1.07 nm² by 25 Å, with a dipole correction. Its k-mesh is 2×2 shifted for structures and 3×3 for energies, which are extrapolated from a Gaussian smearing of 0.2 eV. Each energy had a search for lower electronic states. rev-vdW-DF2's also tested for a magnet, and the other methods have spin only where it found one. Wavenumbers are with the slab held still, so by the reduced mass the stretch of a bond to one of its atoms is too low, by up to about half where that atom is much the lighter. Reactants and products are each at their lowest found, and apart, from runs that aren't among those timed here. Atoms count as bonded within 1.22 times the sum of their covalent radii plus 0.1 Å, and hollows of different stacking aren't told apart.", "search": "The learned potential PET-MAD began 36 scans and 80 guesses with the bonds half made, and refined the lowest, which it also tried at 24 other places. Another learned potential climbed from 32 copies of the lowest tops. DFT tried 1 of the lowest paths, and a lower one may exist. Moves between sites and conformers are taken to be faster than the step. One calculator jumped between all these structures, which is the likely cause of any warning on its trajectory's energy.", "known_errors": ["Against 15 barriers of small molecules on Ru, Rh, Ir and NiAl, derived from measurements (three are those of functionals that match molecular beams, one of them RPBE), the mean absolute error was 0.41 eV (46% of the mean size) in rev-vdW-DF2, 0.50 (55%) in r²SCAN+rVV10, 0.35 (39%) in optB88-vdW and 0.16 (18%) in RPBE. On average rev-vdW-DF2 put the 7 from the gas 0.56 eV (77%) too low, the 5 splittings on the surface 0.29 eV (31%) too low and the 3 recombinations 0.28 eV (22%) too high. In rev-vdW-DF2, 29 differences between them of over 0.2 eV (0.87 on average) were 58% off, and 86% had the right sign. So rev-vdW-DF2 missed our pass mark (0.2 eV and 25%, with differences under 50% off and 85% right in sign). RPBE met it. Trends between faces are barely tested. No measured case had a halogen, a precursor or a large ligand, or was on Mo or a silicide.", "A random 162 steps were searched again on PET-MAD alone, about three times as hard and from another seed. In rev-vdW-DF2 its top was over 0.1 eV lower (about 14% of a typical barrier) in 24, and that much higher in 11. Only 10 of the lower ones were converged saddles that lead to the products, and those were at most 0.5 eV lower.", "As a test of the program alone, VASP made r²SCAN+rVV10 single points on the same structures for 1099 steps of smaller fragments without spin. Its barriers differed from our DFT code's by a mean 0.004 eV (0.6% of their mean size), and by at most 0.03."], "outcome": "On the lowest proposed path DFT couldn't converge this step's saddle, so the barrier is only an estimate, which may be too high or too low. The top is no stationary point: DFT relaxed it with its reacting coordinates held where PET-MAD's path was highest, and with springs on any other bond within the adsorbate that was about to part. Its distances from the slab were held too, as a first relaxation slid away from that point or was otherwise unsound. ", "in_rev-vdW-DF2": {"apart": {"BCl*": "B to 4 Rh; Cl to 1 Rh", "H*": "H to 2 Rh", "B*": "B to 5 Rh"}, "at_the_top": {"bonds_to_the_slab_Å": {"B1–Rh(s)": [2.03, 2.03, 2.03, 2.04, 2.4]}, "own_bonds_Å": {"Cl2–H3": 1.29}, "bader_charge_e": 0.19, "bader_charges_e": {"B1": 0.21, "Cl2": -0.31, "H3": 0.28}, "work_function_eV": {"clean": 5.15, "with_it": 5.23}, "d_band_centre_of_the_bonded_atoms_when_clean_eV": -1.84, "largest_move_of_a_slab_atom_Å": 0.13, "wavenumbers_cm-1": "361i 262i 41 57 78 285 564 580 2610"}}, "notes": ["HCl* has no energy, as it relaxed to Cl* + H*."], "doubts": ["Some of these results are doubtful; see the notes after them."], "notes_on_the_results": {"doubts": ["No minimum was found for HCl on this face, so the barrier leaves out the products. With HCl as a gas they lie 1.59 eV above the reactants in rev-vdW-DF2, and 0.39 eV above this top, so freeing it takes at least that much more."]}, "run_times": ["a search for a fragment's poses with the learned potential PET-MAD (74 atoms): 98 s on 16 vCPUs (AMD EPYC).", "a search for a step's saddles with the learned potential PET-MAD (75 atoms): 4,214 s on 16 vCPUs (Intel Xeon).", "rev-vdW-DF2 search for a saddle and its ends in our DFT code, with the learned potential PET-MAD choosing the steps, 2 runs (75 atoms): 3,704 to 6,302 s each on 16 vCPUs (AMD EPYC, Intel Xeon).", "rev-vdW-DF2 relaxation of a slab in our DFT code (72 atoms): 34 s on 16 vCPUs (AMD EPYC).", "rev-vdW-DF2 single point on a slab in our DFT code, with a search for lower electronic states, 3 runs (72 to 75 atoms): 25 to 379 s each on 16 vCPUs (AMD EPYC).", "r²SCAN+rVV10 single point on a slab in our DFT code, with a search for lower electronic states, 2 runs (72 to 75 atoms): 122 to 235 s each on 16 vCPUs (AMD EPYC, Intel Xeon).", "optB88-vdW single point on a slab in our DFT code, with a search for lower electronic states, 2 runs (72 to 75 atoms): 38 to 152 s each on 16 vCPUs (AMD EPYC, Intel Xeon).", "RPBE single point on a slab in our DFT code, with a search for lower electronic states, 2 runs (72 to 75 atoms): 29 to 52 s each on 16 vCPUs (AMD EPYC).", "searches for saddles and their ends with a learned potential, and not DFT (75 atoms): 25 s on one shared H100.", "rev-vdW-DF2 relaxation of a held top in our DFT code, with the learned potential PET-MAD choosing the steps, 2 runs (75 atoms): 114 to 179 s each on 16 vCPUs (AMD EPYC, Intel Xeon).", "rev-vdW-DF2 force constants of an adsorbate by finite differences in our DFT code (75 atoms): 347 s on 16 vCPUs (AMD EPYC)."]}